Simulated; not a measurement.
{"formula": "SrUN2", "space_group": "R-3m", "property": "band gap", "method": {"name": "HSE06, without phonons or spin–orbit coupling", "program": "dft", "known_error": "In our tests HSE06 left no gap in two magnets that are measured to have one of about 1 eV or more."}, "notes": ["The calculation keeps the crystal's symmetry, so it could miss a gap that needs orbitals or charges to order, or atoms to pair.", "The remaining notes are on the crystal's structure and ground state.", "A partly filled 5f shell has several states in r²SCAN, and a calculation can end in one that is up to 0.1 eV per atom above the lowest, with another gap and another ranking of the magnetic orders. In our tests, r²SCAN's volumes for metals with moments on uranium ran from 4% too small to 7% too large. In our tests against measurement, r²SCAN bound U₂N₃ too strongly, by 0.12 to 0.15 eV per atom, though it had UN's formation energy right.", "DFT can miss strong correlation in the 5f bands of uranium, so the real states at the Fermi level may be quite different.", "r²SCAN can give a metal moments that are too large, or that the real one lacks, and can choose the wrong order."], "caution": "The crystal's structure or ground state is in some doubt; see the notes after the results.", "structure": {"cell": {"a": 3.587, "c": 17.878}, "sites": [["Sr", "3a", 0, 0, 0], ["U", "3b", 0, 0, 0.5], ["N", "6c", 0, 0, 0.2322]], "relaxed_in": "r²SCAN", "starting_structure": "a calculated one, made by putting other elements into a structure from the Materials Project or the Crystallography Open Database and relaxing it with the learned potential PET-OMat"}, "values": {"band_gap_eV": 0.0}, "ground_state": {"method": "r²SCAN", "program": "dft", "energy_above_hull_meV_per_atom": 14, "band_gap_eV": 0.0, "band_gap_with_spin_orbit_eV": 0.0, "magnetic_order": "antiferromagnetic", "kind_of_order_is_decided_in_this_method": false}, "notes_on_the_results": {"notes": ["The remaining notes are on the crystal's structure and ground state.", "The ground state's moments on uranium are the spins alone, without the orbital moments that spin–orbit coupling brings. The real moments on uranium, and their order, may be quite different, and in many such metals they vanish.", "The magnetic order is undecided, since the lowest states are too close to rank with confidence.", "A distortion to a lower symmetry strains the crystal by up to 1.4% and shifts atoms by up to 0.05 Å, which is averaged out in the structure that is given."]}, "run_times": {"this_property": ["HSE06 single point with band energies, 3 runs (8 atoms, 128 k-points, bands at 4 k-points, spin-polarised): 5.1 to 10 min each on 16 vCPUs (Intel Xeon), summing to 23 min.", "PBEsol+U single point, with its SCF unconverged (8 atoms, 16 k-points, spin-polarised): 18 s on 4 vCPUs (Intel Xeon).", "PBEsol+U single point, 3 runs (8 atoms, 16 k-points, spin-polarised): 23 to 31 s each on 4 vCPUs (Intel Xeon), summing to 78 s.", "PBEsol+U search for the lowest filling of the orbitals (8 atoms, 16 k-points, spin-polarised, light settings): 63 s on 4 vCPUs (Intel Xeon).", "HSE06 single point with band energies, with its SCF unconverged, 2 runs (8 atoms, 128 k-points, bands at 4 k-points, spin-polarised): 2.5 to 4.5 min each on 16 vCPUs (Intel Xeon).", "Together these used 8.3 vCPU-hours."]}}